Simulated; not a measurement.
{"formula": "KSrMnI5", "space_group": "C2/c", "property": "Bader charges", "method": {"name": "r²SCAN+U+rVV10 (U = 1.7 eV on Mn), with Bader's analysis of the density", "program": "our DFT code", "known_error": "In our tests on over 100 crystals, our DFT code's and VASP's mean charges of an element differed by 0.01 e in the median, and by about 0.3 e at most, in perchlorates, where our DFT code's match a calculation with all the electrons."}, "notes": ["Sites are numbered by element in the order of the structure's list, and are given only where an element's atoms differ by 0.05 e or more.", "A Bader charge is not an oxidation state: in a salt it's usually smaller, and in an alloy it also counts how the atoms share the space.", "Our own script averages the atoms' charges, and gives any maximum of the density on a bond between two like atoms of a non-metal or metalloid to those atoms.", "The values leave out spin–orbit coupling.", "The remaining notes are on the crystal's structure and ground state.", "In our tests on five chlorides and bromides, the gap in r²SCAN with a U was up to 1.5 eV too narrow.", "With spin–orbit coupling a gap in r²SCAN+U+rVV10 is usually too narrow, so it needn't be nearer the real one than the gap without.", "r²SCAN+U+rVV10 can choose the wrong magnetic order, or give one to a crystal that really has none."], "caution": "The crystal's structure or ground state is in some doubt; see the notes after the results.", "structure": {"cell": {"a": 10.266, "b": 13.608, "c": 11.195, "beta": 112.88}, "sites": [["K", "4e", 0, 0.3608, 0.25], ["Sr", "4a", 0, 0, 0], ["Mn", "4e", 0, 0.6816, 0.25], ["I", "4e", 0, 0.1071, 0.25], ["I", "8f", 0.1416, 0.2087, 0.6376], ["I", "8f", 0.1707, 0.4335, 0.9503]], "relaxed_in": "r²SCAN+U+rVV10 (U = 1.7 eV on Mn)", "starting_structure": "a calculated one from the Alexandria database"}, "values": {"mean_charges_e": {"K": 0.86, "Sr": 1.55, "Mn": 1.18, "I": -0.72}, "charges_of_unlike_sites_e": {"I1": -0.78, "I2": -0.7, "I3": -0.71}, "mean_basin_volumes_Å3": {"K": 24.9, "Sr": 20.6, "Mn": 16.6, "I": 58.0}}, "ground_state": {"method": "r²SCAN+U+rVV10", "program": "our DFT code", "energy_above_hull_meV_per_atom": 63, "magnetic_order": "antiferromagnetic", "kind_of_order_is_decided_in_this_method": false}, "notes_on_the_results": {"notes": ["The basins leave out 2% of the cell, where the density is under 0.001 electrons per bohr³.", "The remaining notes are on the crystal's structure and ground state.", "The magnetic order is undecided, since the lowest states are too close to rank with confidence.", "The gap depends on the order: in r²SCAN+U+rVV10 and on the same k-points, another state, with a net moment of 5.0 μB per formula unit, has a gap that is 0.17 eV narrower."]}, "run_times": {"this_property": ["Our DFT code, r²SCAN+U+rVV10 single point with Bader charges (16 atoms, 63 k-points, spin-polarised): 2.8 min on 16 vCPUs (Intel Xeon)."]}}